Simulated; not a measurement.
{"formula": "GaAl7O12", "space_group": "R-3", "property": "surface energy and band edges", "of": {"face": "(1 0 -1 1)", "termination": "4 O, with 4 Al at 0.36 Å beneath it as cut"}, "method": {"name": "r²SCAN on a slab, with HSE06 for the band edges that are marked so", "program": "dft", "known_error": "In our tests on ten faces, ionisation energies were on average 0.4 eV off in HSE06 and 0.8 in r²SCAN, and up to 1.1 and 1.7 too low (MgO), and seven faces' affinities 0.3 and 0.4 eV off on average, and up to 0.9 and 1.2; the surface energy is untested."}, "notes": ["The band edges are the crystal's own, and leave out the face's states in the gap.", "The cut breaks 16.2 Al–O (1.85 to 1.86 Å) bonds per nm², for the two new faces together.", "The slab is bare and stoichiometric. A learned potential (PET-OMat) chose its cut and starting positions, from which r²SCAN relaxed it, with its middle held. A reconstruction may have been missed.", "The remaining notes are on the crystal's structure and ground state.", "The gap in r²SCAN is typically 20 to 30% too narrow, by our tests."], "caution": "Some of these results are doubtful; see the notes after them.", "values": {"surface_energy_J_per_m2": 1.9, "ionisation_energy_eV": 7.29, "electron_affinity_eV": 0.93, "ionisation_energy_hse06_eV": 8.03, "electron_affinity_hse06_eV": 0.62, "gap_at_face_eV": 4.76, "filled_surface_states_above_valence_top_eV": 0.72, "empty_surface_states_below_conduction_bottom_eV": 0.89, "tensile_surface_stress_averaged_over_directions_N_per_m": 0.6, "outer_atoms_move_out_from_slab_middle_A": {"O": -0.06}}, "structure": {"cell": {"a": 9.575, "c": 13.056}, "sites": [["Ga", "6c", 0, 0, 0.1435], ["Al", "6c", 0, 0, 0.3511], ["Al", "18f", 0.0017, 0.5011, 0.1475], ["Al", "18f", 0.0024, 0.5004, 0.3514], ["O", "18f", 0.0005, 0.347, 0.7513], ["O", "18f", 0.0025, 0.1565, 0.2523], ["O", "18f", 0.0138, 0.179, 0.5833], ["O", "18f", 0.0139, 0.8276, 0.0815]], "relaxed_in": "r²SCAN", "starting_structure": "an ordered model of a disordered alloy, made by putting other elements into a structure from the Materials Project or the Crystallography Open Database and relaxing it with the learned potential PET-OMat", "slab": {"atoms": 120, "thickness_A": 21.0, "surface_cell": {"a": 7.04, "b": 7.04, "gamma": 94.2}}}, "ground_state": {"method": "r²SCAN", "program": "dft", "energy_above_hull_meV_per_atom": 8, "magnetic_order": "none"}, "notes_on_the_results": {"notes": ["The gap is wider than any in our tests, so the band edges may be off by more than in those.", "Another cut of this face gives 1.85 J/m²."]}, "run_times": {"this_property": ["The learned potential PET-OMat, first guess at the structure, which DFT may not use (40 atoms): 9 s on 4 vCPUs (AMD EPYC).", "The learned potential PET-OMat, screening and relaxations of candidate slabs, 4 runs: from 99 s (at most 128 atoms, 1 face) to 11 min (at most 200 atoms, 8 faces) on 16 vCPUs, summing to 18 min.", "r²SCAN relaxation in a fixed cell, 12 runs (cell with vacuum): from 20 s (80 atoms, 9 k-points, 5 steps) to 48 s (200 atoms, 4 k-points, 5 steps) on 16 vCPUs (AMD EPYC), summing to 6.4 min.", "r²SCAN single point, 19 runs: from 6 s (40 atoms, 54 k-points) to 48 s (200 atoms, 9 k-points, cell with vacuum) on 16 vCPUs (AMD EPYC), summing to 6.2 min.", "r²SCAN single point, 2 runs (40 atoms): 23 s (36 k-points) and 24 s (45 k-points) on 4 vCPUs (AMD EPYC).", "r²SCAN single point with band energies, 6 runs (9 k-points, cell with vacuum): from 52 s (120 atoms, bands at 17 k-points) to 70 s (200 atoms, bands at 6 k-points) on 16 vCPUs (AMD EPYC), summing to 5.8 min.", "r²SCAN single point with band energies (40 atoms, 3×3×3 k-mesh, bands at 1 k-point): 10 s on 4 vCPUs (AMD EPYC).", "HSE06 single point with band energies (40 atoms, 3×3×3 k-mesh, bands at 1 k-point): 32 s on 16 vCPUs (AMD EPYC).", "HSE06 single point, 6 runs (4 k-points, cell with vacuum): from 13 min (80 atoms) to 30 min (120 atoms) on 16 vCPUs (AMD EPYC), summing to 2.0 h.", "Together these used 41 vCPU-hours.", "These runs were for 6 cuts of its faces together."]}}